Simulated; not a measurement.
{"formula": "Ni4Cu", "space_group": "Immm", "property": "optical response and colour of a metal", "method": {"name": "r²SCAN", "program": "dft", "known_error": "In our tests on 21 metals, its reflectance near 633 nm missed the measured one by 4 percentage points in the median, but by 19 to 28 in copper, TiN and AuAl₂, and in an earlier test by 38 in VN."}, "notes": ["The spectrum is that of independent particles, without local fields or spin–orbit coupling. The free electrons' damping isn't calculated, but taken as 0.1 eV. The transitions between bands are smeared by 0.1 eV, and their lifetimes, which would smooth peaks and dips, are left out.", "A reflectance is a flat surface's at normal incidence, and the colour is that of its mirror reflection in daylight. They and ε are means over polarisations. The film is free-standing and has that mean ε, and the sunlight is AM1.5G. The sphere is far smaller than the wavelength, and a value for a range is a mean over photon energy.", "r²SCAN puts the filled d bands of Cu too high, so any transitions from them begin too low, in a true metal by some tenths of an eV. These are the figures of the magnetic order that is given, and can change much with that order. The plasma energy and colour can be far off if the moments are false.", "The lowest plasmon is taken as the first energy at which ε₁ rises through zero with an ε₂ under 2, or under 5 if that zero is sharp. The strongest peak of energy loss can lie far higher.", "The remaining notes are on the crystal's structure and ground state.", "r²SCAN can give a metal moments that are too large, or that the real one lacks, and can choose the wrong order."], "values": {"unscreened_plasma_energy_of_free_electrons_eV": 6.28, "least_unscreened_plasma_energy_over_polarisations_eV": 5.96, "polarisation_of_plasmon_and_onset": "along a", "lowest_plasmon_eV": 4.98, "interband_onset_eV": null, "width_of_clear_window_above_plasmon_eV": 0.0, "reflectance_percent": {"450 nm": 65, "550 nm": 67, "633 nm": 69, "650 nm": 69}, "permittivity_at_633_nm": {"ε1": -13, "ε2": 20}, "interband_ε2": {"0.5 eV": 95, "0.75 eV": 62, "1 eV": 37, "1.25 eV": 31, "1.5 eV": 25, "2 eV": 19, "3 eV": 9.8, "5 eV": 3.9}, "plasmonic_quality_−ε1/ε2_at_633_nm": 0.67, "colour_CIELAB": {"L*": 86, "a*": 0, "b*": 1, "C*": 1}, "sunlight_absorbed_by_an_opaque_piece_percent": 27, "daylight_through_a_10_nm_film_percent": 22, "width_of_hyperbolic_range_eV": 0.0, "absorption_of_a_small_sphere_in_water_um2_per_um3": {"400 to 700 nm": 16, "700 to 1350 nm": 3.4}, "mean_interband_ε2_from_800_to_2500_nm": 46}, "structure": {"cell": {"a": 2.469, "b": 3.49, "c": 12.376}, "sites": [["Ni", "4i", 0, 0, 0.2009], ["Ni", "4i", 0, 0, 0.3979], ["Cu", "2a", 0, 0, 0]], "relaxed_in": "r²SCAN", "starting_structure": "a calculated one from the Alexandria database"}, "ground_state": {"method": "r²SCAN", "program": "dft", "energy_above_hull_meV_per_atom": 35, "magnetic_order": "ferromagnetic"}, "notes_on_the_results": {"notes": ["The free electrons' plasma energy is 6.28 eV (6.6 along a, 6.2 along b and 6.0 along c). The plasmon is given for light polarised along a, where the crystal conducts best. With the transitions between bands, the lowest plasmon lies at 4.98 eV, where that polarisation's ε₁ rises through zero and ε₂, with the free electrons' part, is 3.9. With such a loss a zero counts only if its width is under a fifth of its energy, and this one's width is 0.92 eV. By axis, the lowest plasmons are: 4.98 eV along a, 4.97 eV along b and 4.98 eV along c.", "Up to 8 eV, the mean ε₂ of the transitions between bands has a local peak of 7.8 at 6.0 eV. For light polarised along a, the ε₂ of the transitions between bands is already over 1 at 0.3 eV, the lowest energy that is looked at, so no onset is given. It is over 1 at the plasmon, so no clear window, in which it would stay under 1, opens there.", "At 633 nm, depending on the polarisation, it reflects 67% along a, 68% along b and 71% along c, a contrast of 4 points.", "Between 0.5 and 5 eV, a small sphere of it in water absorbs with its most prominent peak at 4.61 eV, where its cross-section for each volume is 107 μm² per μm³ and ε is −2.3 + 4.2i. The sphere's plasmon needs ε₁ near −3.5 and a small ε₂.", "From 5.27 eV to 5.54 eV, ε₁ is negative for one polarisation and positive for another, and that is the widest of several such stretches. But to count as hyperbolic it has to be larger in size than ε₂ in both, and no such range is 0.05 eV wide. Within that stretch it comes nearest at 5.31 eV, where ε is −0.30 + 6.0i along a, 0.33 + 6.0i along b and −0.24 + 6.0i along c."]}, "run_times": {"this_property": ["r²SCAN single point with independent-particle optics (5 atoms, 1,620 k-points, 810-point k-mesh for the optics, 89 bands, k·p interpolation between the k-points, spin-polarised): 3.1 min on 4 vCPUs (AMD EPYC)."]}}